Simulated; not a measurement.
{"series": "Rh(C2H4)2(Cp)* → Rh(C2H4)(Cp)* + C2H4* (Cp is cyclopentadienyl, C5H5) on Rh(211)", "what_changes": "the layer that covers the face", "about": "These values are gathered from the members' own records, and the series may have further members that aren't given here. A pair of members is compared in the methods that have both. The methods disagree on it if two put it in opposite orders, each by more than any stated margin, and it's otherwise too close to tell if one is within that margin. Signs are counted likewise. A percentage is null where the mean size is within the margin. Agreement between methods doesn't show that they're right.", "quantities": [{"quantity": "the top above the free molecule, in eV", "methods_and_checks": ["Plane-wave PAW DFT. rev-vdW-DF2 made the structures and vibrations, from starts that learned potentials proposed, and r²SCAN+rVV10, optB88-vdW and RPBE are single points on those structures. optB88-vdW is close kin to rev-vdW-DF2, so their agreement shows little. RPBE has no dispersion, so it binds large fragments too weakly, to the slab and to each other. A star marks what is adsorbed. Energies are electronic, with no zero-point energy unless they say so. PET-MAD ran with D3 dispersion. A covered cell keeps its whole layer, and no barrier to getting through that is counted. Against 15 barriers of small molecules on Ru, Rh, Ir and NiAl, derived from measurements (three are those of functionals that match molecular beams, one of them RPBE), the mean absolute error was 0.41 eV (46% of the mean size) in rev-vdW-DF2, 0.50 (55%) in r²SCAN+rVV10, 0.35 (39%) in optB88-vdW and 0.16 (18%) in RPBE. On average rev-vdW-DF2 put the 7 from the gas 0.56 eV (77%) too low, the 5 splittings on the surface 0.29 eV (31%) too low and the 3 recombinations 0.28 eV (22%) too high. In rev-vdW-DF2, 29 differences between them of over 0.2 eV (0.87 on average) were 58% off, and 86% had the right sign. So rev-vdW-DF2 missed our pass mark (0.2 eV and 25%, with differences under 50% off and 85% right in sign). RPBE met it. Trends between faces are barely tested. No measured case had a halogen, a precursor or a large ligand, or was on Mo or a silicide. That check is of clean faces. Among spectators only two values were checked, water's binding among O on Ru and CO's barrier to burning among O on Rh (with 0.44 of a layer, against the measured 0.5), and the mean absolute error was 0.18 eV (20% of the mean size) in rev-vdW-DF2, 0.33 (37%) in r²SCAN+rVV10, 0.18 (21%) in optB88-vdW and 0.27 (30%) in RPBE. These are too few for a pass."], "members": [{"member": "(Cp)*, 3 in the cell, or 1.7 a nm² (Cp is cyclopentadienyl, C5H5)", "note": "Its own record lists doubts. ", "rev-vdW-DF2": -2.66, "r²SCAN+rVV10": -3.27, "optB88-vdW": -2.53, "RPBE": 0.91}, {"member": "CO*, 13 in the cell, or 7.3 a nm²", "note": "On the lowest proposed path DFT found no saddle, and its start relaxed straight to the products. Its own record lists doubts.", "rev-vdW-DF2": -1.68, "r²SCAN+rVV10": -2.34, "optB88-vdW": -1.55, "RPBE": 2.64}, {"member": "NH*, 14 in the cell, or 7.9 a nm²", "note": "Its own record lists doubts. ", "rev-vdW-DF2": 0.08, "r²SCAN+rVV10": -0.46, "optB88-vdW": -0.01, "RPBE": 3.0}, {"member": "O*, 14 in the cell, or 7.9 a nm²", "note": "On the lowest proposed path DFT found no saddle, and its start relaxed straight to the products. Its own record lists doubts. ", "r²SCAN+rVV10": -1.84, "optB88-vdW": -1.13, "RPBE": 1.98}, {"member": "H*, 20 in the cell, or 11.2 a nm²", "note": "Its own record lists doubts.", "rev-vdW-DF2": -2.26, "r²SCAN+rVV10": -2.89, "optB88-vdW": -2.03, "RPBE": 0.73}]}]}